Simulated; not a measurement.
{"formula": "Ba3MnHf2O9", "space_group": "P-3m1", "property": "dielectric response", "method": {"name": "r²SCAN+U (U = 1.7 eV on Mn) finite displacements for the vibrations and the Born charges, by forces and Berry phases, and HSE06 perturbation theory for the electronic permittivity, at 0 K, in its magnetic order and averaged over that order's domains", "program": "dft", "known_error": "In our tests of this method on magnetic insulators in which HSE06 gave a value, most of them with a U, the electronic permittivity was typically 5% from the measured one (12 crystals, whose mean errors reached 10%), and the static one typically 7% (15, many measured at room temperature, whose mean errors reached 21%)."}, "notes": ["The indices and the reflectance, at normal incidence, hold well below the gap and above the vibrations, and the polarisability is by Clausius and Mossotti's relation. A single permittivity is a mean over directions, and the single index and the reflectance follow from the mean electronic permittivity. The principal indices are listed lowest first, and the birefringence is their spread.", "Tensors have x along a and y in the plane of a and b, and a Born tensor is that of the atom at its site's listed position, with a row for each direction of the field. An element's sites are numbered in the structure's order.", "The listed frequencies are harmonic, at Γ and transverse, with each degenerate set given once. Stability away from Γ wasn't calculated.", "The values leave out spin–orbit coupling.", "The remaining notes are on the crystal's structure and ground state.", "In our tests on oxides, the gap in r²SCAN with a U missed measured ones by 0.5 eV on average, and was about as often too wide as too narrow.", "r²SCAN+U can choose the wrong magnetic order, or give one to a crystal that really has none."], "caution": "Some of these results are doubtful; see the notes after them.", "structure": {"cell": {"a": 5.765, "c": 7.068}, "sites": [["Ba", "1a", 0, 0, 0], ["Ba", "2d", "1/3", "2/3", 0.3369], ["Mn", "1b", 0, 0, 0.5], ["Hf", "2d", "1/3", "2/3", 0.8252], ["O", "3e", 0.5, 0, 0], ["O", "6i", 0.1597, 0.8403, 0.6581]], "relaxed_in": "r²SCAN+U (U = 1.7 eV on Mn)", "starting_structure": "a calculated one from the Alexandria database"}, "values": {"static_permittivity": 28.3, "electronic_permittivity": 4.88, "ionic_permittivity": 23.4, "refractive_index": 2.21, "principal_refractive_indices": [2.205, 2.212, 2.212], "birefringence": 0.008, "reflectance_below_the_gap": 0.142, "electronic_polarisability_Å3_per_formula_unit": 27.4, "static_permittivity_tensor": [[28.4, 0, 0], [0, 28.4, 0], [0, 0, 27.9]], "electronic_permittivity_tensor": [[4.89, 0, 0], [0, 4.89, 0], [0, 0, 4.86]], "born_charges_e": [{"site": "Ba1", "mean": 2.77, "tensor": [[2.62, 0, 0], [0, 2.62, 0], [0, 0, 3.08]]}, {"site": "Ba2", "mean": 2.73, "tensor": [[2.81, 0, 0], [0, 2.81, 0], [0, 0, 2.56]]}, {"site": "Mn", "mean": 4.59, "tensor": [[4.73, 0, 0], [0, 4.73, 0], [0, 0, 4.31]]}, {"site": "Hf", "mean": 6.39, "tensor": [[6.31, 0, 0], [0, 6.31, 0], [0, 0, 6.53]]}, {"site": "O1", "mean": -3.05, "tensor": [[-2.09, 0, 0], [0, -3.82, -1.36], [0, -1.51, -3.26]]}, {"site": "O2", "mean": -2.74, "tensor": [[-3.31, 0.89, -1.21], [0.89, -2.28, 0.7], [-1.13, 0.65, -2.63]]}], "infrared_active_frequencies_cm-1": [102, 115, 138, 142, 187, 215, 219, 285, 326, 352, 394, 444, 487, 495, 561, 790], "permittivity_that_each_adds": [0.0, 0.01, 1.28, 0.61, 0.06, 5.21, 11.4, 0.06, 1.27, 1.31, 0.53, 0.04, 0.87, 0.55, 0.13, 0.01], "other_optical_frequencies_cm-1": [108, 109, 175, 188, 194, 216, 235, 290, 390, 423, 505, 709], "highest_polar_longitudinal_frequency_cm-1": 797}, "ground_state": {"method": "r²SCAN+U", "program": "dft", "energy_above_hull_meV_per_atom": 33, "magnetic_order": "antiferromagnetic"}, "notes_on_the_results": {"notes": ["Those differ slightly, which adds to the error of any difference between the runs, and can by itself fail a check.", "Perturbation theory here doesn't take r²SCAN with spin, so the electronic permittivity is HSE06's, on the same structure. The field's k-mesh was a little too coarse. So HSE06's response is corrected by half of the change that PBEsol+U shows from that mesh to a converged one, since HSE06's electronic permittivity changed by about that share in our tests. Uncorrected, the mean electronic permittivity is 4.82.", "Of the 23.4 that the ions add to the mean permittivity, 11.4 comes from the vibration at 219 cm⁻¹ (kinetic energy 68% O and 26% Hf) and 5.21 from that at 215 cm⁻¹ (61% O and 28% Hf). The lowest vibration that adds 0.1 or more is at 138 cm⁻¹ (61% Ba and 28% Hf), and adds 1.28. The polar vibrations' mean frequency, weighted by what each adds and taken over inverse squares, is 220 cm⁻¹.", "The lowest optical vibration's kinetic energy is 90% Ba, and the highest one's 98% O.", "The structure's symmetry forbids piezoelectricity.", "For comparison, the crystal was relaxed again and calculated wholly in PBEsol, with a U of 3.9 eV on Mn. Its volume there is 1.5% smaller. Its gap on the k-mesh is then 2.01 eV. That gives a mean electronic permittivity of 5.81 and a static one of 28.4, with the lowest vibration at 98 cm⁻¹. That relaxation, and any run in PBEsol with phonons or Berry phases, count in this record's times, but not in its values."]}, "run_times": {"this_property": ["r²SCAN+U finite-difference Γ-point phonons with their ground state (30 atoms, 36 k-points, spin-polarised): 22 min on 16 vCPUs (Intel Xeon).", "r²SCAN+U single point with Berry-phase polarisation, 28 runs (30 atoms, 60 k-points, spin-polarised): 23 to 94 s each on 16 vCPUs, summing to 21 min.", "HSE06 single point (30 atoms, 12 k-points, spin-polarised): 37 s on 16 vCPUs (AMD EPYC).", "HSE06 DFPT permittivity and Born charges with their ground state (30 atoms, 12 k-points, spin-polarised): 21 min on 32 vCPUs (AMD EPYC).", "PBEsol+U single point (30 atoms, 24 k-points, spin-polarised): 41 s on 4 vCPUs (AMD EPYC).", "PBEsol+U single point, 2 runs (30 atoms, 96 k-points, spin-polarised): 29 to 35 s each on 16 vCPUs (AMD EPYC).", "PBEsol+U single point with band energies, 6 runs (30 atoms, 96 k-points, spin-polarised): from 25 s (bands at 10 k-points) to 59 s (bands at 72 k-points) on 16 vCPUs (AMD EPYC), summing to 3.9 min.", "PBEsol+U DFPT permittivity and Born charges with their ground state (30 atoms, 12 k-points, spin-polarised): 3.1 min on 16 vCPUs (AMD EPYC).", "PBEsol+U DFPT permittivity and Born charges with their ground state (30 atoms, 36 k-points, further k-points of its own for the field's response, spin-polarised): 6.0 min on 16 vCPUs (AMD EPYC).", "PBEsol+U relaxation (30 atoms, 24 k-points, spin-polarised, 6 steps): 25 s on 16 vCPUs (AMD EPYC).", "PBEsol+U DFPT Γ-point phonons, permittivity and Born charges with their ground state (30 atoms, 36 k-points, further k-points of its own for the field's response, spin-polarised): 9.8 min on 16 vCPUs (AMD EPYC).", "Together these used 30 vCPU-hours."]}}